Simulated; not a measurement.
{"formula": "Y6RhZn5", "space_group": "Cmmm", "property": "optical response and colour of a metal", "method": {"name": "r²SCAN", "program": "dft", "known_error": "In our tests on 21 metals, its reflectance near 633 nm missed the measured one by 4 percentage points in the median, but by 19 to 28 in copper, TiN and AuAl₂, and in an earlier test by 38 in VN."}, "notes": ["The spectrum is that of independent particles, without local fields or spin–orbit coupling. The free electrons' damping isn't calculated, but taken as 0.1 eV. The transitions between bands are smeared by 0.1 eV, and their lifetimes, which would smooth peaks and dips, are left out.", "A reflectance is a flat surface's at normal incidence, and the colour is that of its mirror reflection in daylight. They and ε are means over polarisations. The film is free-standing and has that mean ε, and the sunlight is AM1.5G. The sphere is far smaller than the wavelength, and a value for a range is a mean over photon energy.", "The lowest plasmon is taken as the first energy at which ε₁ rises through zero with an ε₂ under 2, or under 5 if that zero is sharp. The strongest peak of energy loss can lie far higher. Over 8 eV ε₁ often grazes zero, so the plasmon can be many eV wide, and another zero could have counted. Its energy hasn't been tested against measurement."], "structure": {"cell": {"a": 5.001, "b": 14.984, "c": 7.069}, "sites": [["Y", "4k", 0, 0, 0.2427], ["Y", "8n", 0, 0.3375, 0.2464], ["Rh", "2b", 0.5, 0, 0], ["Zn", "2c", 0.5, 0, 0.5], ["Zn", "4i", 0, 0.1725, 0], ["Zn", "4j", 0, 0.1686, 0.5]], "relaxed_in": "r²SCAN", "starting_structure": "a calculated one from the Alexandria database"}, "values": {"unscreened_plasma_energy_of_free_electrons_eV": 3.33, "least_unscreened_plasma_energy_over_polarisations_eV": 2.93, "polarisation_of_plasmon_and_onset": "along a", "lowest_plasmon_eV": 12.65, "interband_onset_eV": null, "reflectance_percent": {"450 nm": 45, "550 nm": 45, "633 nm": 47, "650 nm": 47}, "permittivity_at_633_nm": {"ε1": 0.35, "ε2": 13}, "interband_ε2": {"0.5 eV": 56, "0.75 eV": 35, "1 eV": 29, "1.25 eV": 22, "1.5 eV": 16, "2 eV": 13, "3 eV": 12, "5 eV": 6.2}, "colour_CIELAB": {"L*": 73, "a*": 1, "b*": 0, "C*": 1}, "sunlight_absorbed_by_an_opaque_piece_percent": 45, "daylight_through_a_10_nm_film_percent": 33, "width_of_hyperbolic_range_eV": 0.0, "absorption_of_a_small_sphere_in_water_um2_per_um3": {"400 to 700 nm": 18, "700 to 1350 nm": 7.6}, "mean_interband_ε2_from_800_to_2500_nm": 30}, "ground_state": {"method": "r²SCAN", "program": "dft", "energy_above_hull_meV_per_atom": 0, "magnetic_order": "none"}, "notes_on_the_results": {"notes": ["The free electrons' plasma energy is 3.33 eV (3.9 along a, 2.9 along b and 3.1 along c). The plasmon is given for light polarised along a, where the crystal conducts best. That polarisation's ε₁ first rises through zero at 1.71 eV, but with an ε₂ of 13 that is too damped to count as a plasmon. The lowest zero that is sharp, or has little loss, is the plasmon at 12.65 eV.", "For light polarised along a, the ε₂ of the transitions between bands is already over 1 at 0.3 eV, the lowest energy that is looked at, so no onset is given. A clear window, in which it stays under 1 just above the plasmon, is looked for only where the plasmon lies under 5 eV.", "At 633 nm, by axis, ε is 1.5 + 14i along a, −0.82 + 13i along b and 0.35 + 14i along c.", "The absorption of a small sphere of it in water has no strong, clear peak between 0.5 and 5 eV, but rises to 86 μm² per μm³ by 5 eV. The sphere's plasmon needs ε₁ near −3.5 and a small ε₂.", "From 1.72 eV to 2.03 eV, ε₁ is negative for one polarisation and positive for another, and that is the widest of several such stretches. But to count as hyperbolic it has to be larger in size than ε₂ in both, and no such range is 0.05 eV wide. Within that stretch it comes nearest at 1.88 eV, where ε is 1.4 + 13i along a, −1.5 + 13i along b and −0.17 + 14i along c."]}, "run_times": {"this_property": ["r²SCAN single point with independent-particle optics (12 atoms, 216 k-points, 108-point k-mesh for the optics, 183 bands, k·p interpolation between the k-points): 2.3 min on 4 vCPUs (AMD EPYC)."]}}